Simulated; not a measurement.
{"formula": "Ba3Dy4O9", "space_group": "R32", "property": "band gap", "method": {"name": "HSE06, without phonons or spin–orbit coupling", "program": "our DFT code"}, "notes": ["Real 4f levels can lie within the gap, and absorb light below it.", "The remaining notes are on the crystal's structure and ground state.", "A measured crystal that otherwise matches it is reported with a distortion to a lower symmetry, which the calculated one lacks.", "Dy is calculated as trivalent, with its 4f electrons held in the core, so their moment and levels are left out. Its PAW file is pslibrary's, regenerated with an added f projector that was set by agreement with VASP."], "values": {"band_gap_eV": 4.71, "gap_type": "direct", "valence_top_at": "Γ", "conduction_bottom_at": "Γ", "least_direct_gap_eV": 4.71}, "structure": {"cell": {"a": 6.094, "c": 25.412}, "sites": [["Ba", "3a", 0, 0, 0], ["Ba", "6c", 0, 0, 0.4171], ["Dy", "6c", 0, 0, 0.1565], ["Dy", "6c", 0, 0, 0.2819], ["O", "9d", 0.5647, 0, 0], ["O", "18f", 0.0138, 0.4445, 0.4439]], "relaxed_in": "r²SCAN", "starting_structure": "a measured one from the Crystallography Open Database"}, "ground_state": {"method": "r²SCAN", "program": "our DFT code", "energy_above_hull_meV_per_atom": 21, "band_gap_eV": 3.8, "magnetic_order_without_4f_moments": "none"}, "notes_on_the_results": {"notes": ["The remaining notes are on the crystal's structure and ground state.", "The crystal's relaxation began in space group R3 with 16 atoms in the primitive cell, and ended within 0.03 Å of the higher symmetry of space group R32."], "on_the_method": {"known_error": "In our tests on crystals other than halides to which it gave 4 to 6 eV, HSE06 missed 14 measured band gaps by 0.4 eV on average, nearly always too narrow, and 28 edges of absorption by as much, either way."}}, "run_times": {"this_property": ["Our DFT code, HSE06 single point with band energies (16 atoms, 25 k-points, bands at 7 k-points): 2.9 min on 16 vCPUs (AMD EPYC)."]}}